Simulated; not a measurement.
{"formula": "LaCo4Ge2", "space_group": "P4_2/mnm", "property": "a calculation that gave no result", "of": {"calculation": "magnetocrystalline anisotropy", "settings": {"functional": "r2SCAN", "self-consistent": false}}, "method": {"name": "magnetocrystalline anisotropy, for the crystal as relaxed in r²SCAN", "program": "dft"}, "notes": ["The remaining notes are on the crystal's structure and ground state.", "r²SCAN puts the magnetic metals Cr, Fe and Co too low in energy beside many of their compounds, so one that has been made can seem unstable, most of all where that element is among its competing phases.", "r²SCAN can give a metal moments that are too large, or that the real one lacks, and can choose the wrong order."], "structure": {"cell": {"a": 7.655, "c": 3.669}, "sites": [["La", "2a", 0, 0, 0], ["Co", "8i", 0.1463, 0.5748, 0], ["Ge", "4f", 0.279, 0.279, 0]], "relaxed_in": "r²SCAN", "starting_structure": "a guess, made by putting other elements into a known structure and scaling its cell"}, "ground_state": {"method": "r²SCAN", "program": "dft", "energy_above_hull_meV_per_atom": 180, "magnetic_order": "ferromagnetic"}, "notes_on_the_results": {"notes": ["The anisotropy is not settled, since the spins' response to spin–orbit coupling comes out unstable. An unstable response may be the method's fault, or the calculated collinear order may be no minimum."]}, "run_times": {"this_calculation": ["r²SCAN single point with force-theorem magnetic anisotropy, stopped by an error, 3 runs (14 atoms, 250 k-points, spin-polarised): 3.5 to 5.6 min each on 16 vCPUs (Intel Xeon), summing to 13 min."]}}